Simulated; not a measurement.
{"formula": "Zn2SnSe4", "space_group": "I-4", "property": "refractive index and optical absorption", "method": {"name": "r²SCAN+rVV10 by independent particles, moved to HSE06's gap, without excitons, local fields, phonons or spin–orbit coupling", "program": "dft", "known_error": "In our tests on 54 crystals with direct gaps over 1.2 eV, it missed the refractive index measured below the gap by 3% on average, while Abbe numbers were about a quarter too high, and absorption near the edge was often only half the measured."}, "notes": ["The onsets share the error of HSE06's gap. In our tests on 150 semiconductors to which it gave 1 to 4 eV, HSE06 missed the measured gap by 0.3 eV on average, and was up to about 1 eV too narrow in ionic ones.", "The remaining notes are on the crystal's structure and ground state.", "The gap in r²SCAN+rVV10 is typically 20 to 30% too narrow, by our tests.", "With spin–orbit coupling a gap in r²SCAN+rVV10 is usually too narrow, so it needn't be nearer the real one than the gap without."], "caution": "Some of these results are doubtful; see the notes after them.", "structure": {"cell": {"a": 5.586, "c": 11.244}, "sites": [["Zn", "2a", 0, 0, 0], ["Zn", "2c", 0, 0.5, 0.25], ["Sn", "2b", 0, 0, 0.5], ["Se", "8g", 0.2277, 0.2586, 0.8634]], "relaxed_in": "r²SCAN+rVV10", "starting_structure": "a calculated one from the Alexandria database"}, "values": {"refractive_index_at_long_wavelengths": 2.67, "electronic_permittivity": 7.11, "refractive_index_at_589_nm": 3.01, "refractive_index_at_589_nm_by_polarisation": {"across c": 2.96, "along c": 3.09}, "birefringence_at_long_wavelengths": 0.034, "birefringence_at_589_nm": 0.129, "abbe_number": null, "onset_of_direct_absorption_at_1_per_μm_eV": 1.82, "onset_above_band_gap_eV": 0.05, "onset_of_direct_absorption_at_10_per_μm_eV": 2.71, "direct_absorption_at_589_nm_per_μm": 3.6, "efficiency_of_an_ideal_solar_cell_0.5_μm_thick_by_direct_absorption_percent": 25.3}, "ground_state": {"method": "r²SCAN+rVV10", "program": "dft", "energy_above_hull_meV_per_atom": 27, "magnetic_order": "none"}, "notes_on_the_results": {"notes": ["Every transition is moved up by 0.52 eV, which makes the least direct gap 1.77 eV, as in HSE06. That is also its band gap.", "The transition across r²SCAN+rVV10's least direct gap, at Γ, is allowed: its Kane energy 2|p|²/m is 4.82 eV, as a mean over polarisations (7.2 across c and 0.00 along c). That is summed over the 2 transitions within about 0.03 eV of the lowest.", "Some polarisation reaches 1 per μm at 1.80 eV, and at 2.00 eV all of them do, a spread of 0.21 eV. By axis, it is first reached at 1.80 eV across c and 2.00 eV along c.", "Up to 9 eV, the mean ε₂, smoothed by 0.1 eV, has peaks of 4.3 at 3.1 eV and 12 at 5.7 eV.", "Light of 589 nm lies above the direct gap, so the index there is the real part of a complex one, which we haven't tested and which can change fast with the wavelength. The mean index rises by 0.1359 from 656 to 486 nm, for an Abbe number of 14.8, which doesn't count, since the crystal absorbs at or near those wavelengths.", "Sunlight (AM1.5G) offers 20.4 mA/cm² above the band gap of 1.77 eV, of which a film 500 nm thick on a mirror, with no reflection at its front, absorbs 18.7. With only the radiative loss of a perfect absorber with that gap, a film's efficiency would be 25.3%.", "Spin–orbit coupling, which is left out, narrows the least direct gap by 0.14 eV, and may move the onsets by as much."]}, "run_times": {"this_property": ["HSE06 single point with band energies (7 atoms, 5×5×5 k-mesh, bands at 3 k-points): 26 s on 16 vCPUs (AMD EPYC).", "r²SCAN+rVV10 single point with independent-particle optics (7 atoms, 5×5×5 k-mesh, 84 bands, k·p interpolation between the k-points): 47 s on 4 vCPUs (AMD EPYC).", "r²SCAN+rVV10 single point with independent-particle optics (7 atoms, 5×5×5 k-mesh, 1 k-point for the optics, 12 empty bands): 26 s on 4 vCPUs (AMD EPYC).", "Together these used 12 vCPU-minutes."]}}